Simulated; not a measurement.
{"formula": "LaCeH2S2", "space_group": "P-6m2", "property": "refractive index and optical absorption", "method": {"name": "r²SCAN by independent particles, moved to HSE06's gap, without excitons, local fields, phonons or spin–orbit coupling", "program": "dft", "known_error": "We have no test on magnets, and in our tests on 54 other crystals with direct gaps over 1.2 eV, it missed the refractive index measured below the gap by 3% on average."}, "notes": ["Spin–orbit coupling, which is left out, splits a partly filled f shell, and may change the gap and this spectrum markedly.", "The onsets share the error of HSE06's gap. We have no test on such magnets, and in our tests on 44 magnetic insulators of 3d metals HSE06 missed the measured gap by 0.7 eV on average.", "The remaining notes are on the crystal's structure and ground state.", "r²SCAN leaves the 4f electron of trivalent Ce at the Fermi level, which can make an insulator a metal. A partly filled 4f shell has several states in r²SCAN, and a calculation can end in one that is up to 0.1 eV per atom above the lowest.", "Beside the open 4f shell of trivalent Ce, Eu or Yb, the gap in r²SCAN usually opens at the 4f levels, and was 4 to 8 times too narrow in our tests on five oxides.", "r²SCAN can choose the wrong magnetic order, or give one to a crystal that really has none."], "caution": "The crystal's structure or ground state is in some doubt; see the notes after the results.", "structure": {"cell": {"a": 4.021, "c": 7.616}, "sites": [["La", "1a", 0, 0, 0], ["Ce", "1d", "1/3", "2/3", 0.5], ["H", "1b", 0, 0, 0.5], ["H", "1c", "1/3", "2/3", 0], ["S", "2i", "2/3", "1/3", 0.2527]], "relaxed_in": "r²SCAN", "starting_structure": "a calculated one from the Open Quantum Materials Database"}, "values": {"refractive_index_at_long_wavelengths": 2.38, "electronic_permittivity": 5.68, "refractive_index_at_589_nm": 2.49, "refractive_index_at_589_nm_by_polarisation": {"across c": 2.52, "along c": 2.42}, "birefringence_at_long_wavelengths": 0.075, "birefringence_at_589_nm": 0.101, "abbe_number": null, "onset_of_direct_absorption_at_1_per_μm_eV": 2.69, "onset_above_band_gap_eV": 0.24, "onset_of_direct_absorption_at_10_per_μm_eV": 5.02, "direct_absorption_at_589_nm_per_μm": 0, "efficiency_of_an_ideal_solar_cell_0.5_μm_thick_by_direct_absorption_percent": 9.7}, "ground_state": {"method": "r²SCAN", "program": "dft", "energy_above_hull_meV_per_atom": 1, "magnetic_order": "ferromagnetic", "kind_of_order_is_decided_in_this_method": false}, "notes_on_the_results": {"notes": ["Every transition is moved up by 1.96 eV, which makes the least direct gap 2.45 eV, as in HSE06. That is also its band gap. The calculated cell, of 24 atoms, is nearly 4 copies of a smaller one, whose bands it folds together, so the least direct gap here may be an indirect gap of that smaller cell.", "The transition across r²SCAN's least direct gap is weak: its Kane energy 2|p|²/m is 0.05 eV, as a mean over polarisations (0.07 across c and 0.00 along c). The first transition at that point whose mean Kane energy is 1 eV or more lies 2.54 eV higher.", "Some polarisation reaches 1 per μm at 2.48 eV, and at 2.77 eV all of them do, a spread of 0.29 eV. By axis, it is first reached at 2.58 eV across c and 2.77 eV along c.", "Up to 9 eV, the mean ε₂, smoothed by 0.1 eV, has 5 peaks, of which the lowest in energy and the most prominent are 1.3 at 2.9 eV, 0.48 at 4.3 eV, 8.7 at 6.8 eV and 13 at 8.2 eV.", "The mean index rises by 0.1235 from 656 to 486 nm, for an Abbe number of 12.1, which doesn't count, since the crystal absorbs at or near those wavelengths.", "The mean indices, the absorption, its onsets and the efficiency are from n and k averaged over the three principal polarisations, whose permittivities are the eigenvalues of the complex tensor. The electronic permittivity is the mean of those eigenvalues in the static limit, and so needn't be the mean index squared.", "Sunlight (AM1.5G) offers 6.8 mA/cm² above the band gap of 2.45 eV, of which a film 500 nm thick on a mirror, with no reflection at its front, absorbs 4.9. With only the radiative loss of a perfect absorber with that gap, a film's efficiency would be 9.7%. That is as uncertain as the absorption near the edge.", "The shift exceeds the gap that it corrects, so the strength of the absorption near the edge is uncertain. Where that absorption is strong, the index is uncertain too, even at long wavelengths. In a magnet one shift for all transitions is crude, and those within an ion's own shell, which colour many such crystals, are missing. Its magnetic order, with its orbitals, has less symmetry than the given structure, and so adds to any difference between polarisations. Domains, or warmth, would average that part out. r²SCAN misplaces the f levels of La and Ce, so the transitions from or to them are unreliable.", "The order of its orbitals, or a slight distortion, splits polarisations that the given structure makes alike, so the spread of the onsets is unsure, and the birefringence may owe something to that order.", "The remaining notes are on the crystal's structure and ground state.", "The magnetic order is undecided, since an order that lay near or below parallel spins in rougher runs has no final run on this structure.", "A distortion to a lower symmetry shifts atoms by up to 0.01 Å, which is averaged out in the structure that is given.", "The bands, in both functionals, are those of the cell of 24 atoms that gives the energy. It is made of copies or near copies of a smaller one, of 6 atoms, but a fresh r²SCAN run in that ended 5.0 meV per atom higher, with a gap of 0.44 eV on its own k-mesh. Such a difference can come from another state of the electrons, from a slight distortion that is lost, or from the k-mesh.", "A further r²SCAN start on the same structure and k-points, with the DFT code's light search for a lower state, ended at the same energy. That search tries few states, and is no full test of this one's stability, so there may be a lower one, with other bands."]}, "run_times": {"this_property": ["HSE06 single point with band energies (24 atoms, 3×3×3 k-mesh, bands at 6 k-points, spin-polarised): 29 min on 16 vCPUs (Intel Xeon).", "HSE06 single point with band energies (24 atoms, 3×3×3 k-mesh, bands at 6 k-points, spin-polarised): 9.7 min on 32 vCPUs (Intel Xeon).", "PBEsol+U single point, 3 runs (24 atoms, 9 k-points, spin-polarised): 26 to 85 s each on 16 vCPUs (Intel Xeon), summing to 2.6 min.", "PBEsol+U search for the lowest filling of the orbitals (24 atoms, 9 k-points, spin-polarised, light settings): 41 s on 16 vCPUs (Intel Xeon).", "r²SCAN single point with independent-particle optics, 2 runs (24 atoms, 90 k-points, spin-polarised): 4.4 min (1 k-point for the optics, 125 empty bands) and 43 min (181 empty bands, k·p interpolation between the k-points) on 16 vCPUs (Intel Xeon).", "Together these used 27 vCPU-hours.", "Of these, the runs added for an absorption spectrum (methods run: r²SCAN) used 13 vCPU-hours.", "A calculation may also rest on runs that weren't added for it."]}}